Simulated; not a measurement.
{"formula": "Cu2CdI3Br", "space_group": "Cm", "property": "electric field gradients and quadrupole couplings", "method": {"name": "r²SCAN+rVV10", "program": "dft", "known_error": "In our tests on 74 crystals, 83 quadrupole couplings of various elements lay typically 10% from the measured ones, and within 25% four times in five, though small ones can be far off."}, "notes": ["The gradients are for atoms at rest. Vzz is the tensor's principal value of largest size. A coupling is the size of eQVzz/h, for the isotope's tabulated quadrupole moment Q (Stone, IAEA, INDC(NDS)-0833, 2021). A site's number counts its element's sites in the structure's order.", "Spin–orbit coupling is left out, which can move the gradients at and beside I. In our tests it moved some heavy elements' by next to nothing, and Bi's in Bi₂Se₃ by over half.", "The remaining notes are on the crystal's structure and ground state.", "r²SCAN binds monovalent Cu in halides too weakly against divalent Cu and the metal, by 0.3 to 0.5 eV for each Cu atom in our tests against measurement. So it makes the real CuCl, CuBr and CuI unstable, and halides with less Cu too stable.", "r²SCAN+rVV10 puts Cu's and Ag's filled d levels too high, so such a compound's gap is typically 1 to 2 eV too narrow, and can close.", "With spin–orbit coupling a gap in r²SCAN+rVV10 is usually too narrow, so it needn't be nearer the real one than the gap without."], "values": {"sites": {"Cu": {"Vzz_1e21_V_per_m2": -0.48, "asymmetry": 0.73, "Vzz_axis": "at 63° to its shortest bond (to Br)", "isotope": "63Cu", "quadrupole_coupling_size_MHz": 2.55, "highest_NQR_line_MHz": 1.38}, "Cd": {"Vzz_1e21_V_per_m2": -0.8, "asymmetry": 0.5}, "I1": {"Vzz_1e21_V_per_m2": -26.8, "asymmetry": 0.52, "isotope": "127I", "quadrupole_coupling_size_MHz": 446, "highest_NQR_line_MHz": 128}, "I2": {"Vzz_1e21_V_per_m2": -26.8, "asymmetry": 0.65, "isotope": "127I", "quadrupole_coupling_size_MHz": 446, "highest_NQR_line_MHz": 125}, "Br": {"Vzz_1e21_V_per_m2": -18.4, "asymmetry": 0.39, "isotope": "79Br", "quadrupole_coupling_size_MHz": 137, "highest_NQR_line_MHz": 70.4}}}, "structure": {"cell": {"a": 8.473, "b": 8.412, "c": 6.073, "beta": 91.36}, "sites": [["Cu", "4b", 0, 0.2479, 0], ["Cd", "2a", 0.2438, 0, 0.4868], ["I", "2a", 0.5198, 0, 0.2447], ["I", "4b", 0.2461, 0.2688, 0.756], ["Br", "2a", 0.991, 0, 0.2237]], "relaxed_in": "r²SCAN+rVV10", "starting_structure": "a calculated one from the Open Quantum Materials Database"}, "ground_state": {"method": "r²SCAN+rVV10", "program": "dft", "energy_above_hull_meV_per_atom": 57, "magnetic_order": "none"}, "notes_on_the_results": {"notes": ["By Löwdin's projections, Cu's d orbitals hold 9.91 electrons, and dxy + dx²−y² − (dxz + dyz)/2 − dz² is −0.01, with z along the axis of Vzz. These counts move charge from anions to cations, so they compare only between sites with like neighbours, and to about 0.03 electron. A positive imbalance makes Vzz more positive, but uneven p orbitals, which aren't counted, often outweigh it."]}, "run_times": {"this_property": ["r²SCAN+rVV10 single point with electric field gradients (7 atoms, 192 k-points): 45 s on 4 vCPUs (Intel Xeon).", "r²SCAN+rVV10 single point (7 atoms, 192 k-points): 57 s on 4 vCPUs (Intel Xeon).", "Together these used 6.8 vCPU-minutes."]}}